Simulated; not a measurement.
{"formula": "Pt2Al3", "space_group": "P-3m1", "property": "lattice thermal conductivity", "of": {"temperature_K": 600}, "method": {"name": "the phonons' Boltzmann equation with three-phonon, four-phonon and isotope scattering but none by electrons, and wave-like tunnelling between branches, on forces from r²SCAN", "program": "The DFT code, phono3py 4.13 and FourPhonon 1.3, with our own scripts for the force constants", "known_error": "In our test on six metals, against the lattice's part in published calculations that have the electrons' scattering, three came within 15% and three were about 2 to 4 times too high, and four carbides and nitrides that we checked for their high values were 4 to 9 times too high."}, "notes": ["The conductivity is a mean over directions, for the perfect lattice as it is at 0 K, whether or not that survives to this temperature.", "The force constants were fitted to the forces in 114 randomly displaced supercells, without the long-range forces of Born charges, which need a gap.", "In r²SCAN the crystal has no gap, or one of under 0.1 eV. Heat that electrons carry, which is most of a good metal's, is left out, and so is their scattering of phonons. In our test, InAs, InSb and black phosphorus, whose calculated gaps are under 0.1 eV, came within 13% of their measured conductivities. Cu, TiC and θ-TaN came within 15% of the lattice's part in published calculations that have that scattering, but W was 4 times as high. Al was about 2 to 3.5 times as high as published even without it.", "The strongest bonds set the cubic forces' share, which says little of a loosely held atom.", "The carriers' medians are weighted by the heat that each mode carries, and that of the free path needn't be the product of the other two. These medians follow whichever modes still carry the heat, so more scattering can raise them.", "Branches are counted from the lowest at each wavevector.", "The phonons' mesh has 2,475 wavevectors, and a listed mode's share of the heat is that of all its equivalent wavevectors together. The modes nearest Γ also stand for the longer waves that the mesh misses, so their shares, and those of the lowest frequencies, depend on the mesh.", "Tunnelling between branches is in the conductivity, and is left out of the shares of the heat and of the medians. Tunnelling isn't calculated again for any figure in grains, with one isotope or without four-phonon scattering.", "The grains' walls are taken to scatter every phonon.", "The heat capacity and the diffusivity too are the vibrations' alone.", "The supercells' electrons are smeared by 0.2 eV, which weakens any anomaly that comes from the Fermi surface.", "Wavevectors q are in the reciprocal axes of the conventional cell.", "The values leave out spin–orbit coupling."], "caution": "The crystal's structure or ground state is in some doubt; see the notes after the results.", "values": {"conductivity_W_per_m_K": 4.3, "conductivity_by_axis_W_per_m_K": {"a": 4.1, "b": 4.1, "c": 4.6}, "isotopically_pure_conductivity_W_per_m_K": 4.3, "conductivity_in_100_nm_grains_W_per_m_K": 2.8, "lattice_thermal_diffusivity_mm2_per_s": 1.7, "isochoric_heat_capacity_MJ_per_m3_K": 2.53, "heat_carriers": {"median_free_path_nm": 35, "median_speed_km_per_s": 2.7, "median_lifetime_ps": 10, "percent_of_heat_capacity_that_carries_half_the_heat": 0.72}, "frequency_below_which_heat_is_carried_cm-1": {"50%": 56, "90%": 111}, "percent_of_heat_by_frequency_cm-1": {"0 to 20": 14, "20 to 40": 21, "40 to 60": 19, "60 to 80": 20, "80 to 100": 14, "100 to 120": 5, "120 to 140": 3, "over 140": 4}, "percent_of_heat_by_branch": {"1": 28, "2": 31, "3": 29, "4": 2, "5": 4, "6": 2, "7 to 15": 4}, "modes_that_carry_the_most_heat": [{"branch": 2, "at": "q = (1/15, 0, 0)", "equivalent_wavevectors": 6, "frequency_cm-1": 18, "speed_km_per_s": 2.9, "lifetime_ps": 130, "percent_of_heat": 6.0}, {"branch": 3, "at": "q = (1/15, 0, 0)", "equivalent_wavevectors": 6, "frequency_cm-1": 31, "speed_km_per_s": 5.0, "lifetime_ps": 31, "percent_of_heat": 4.2}, {"branch": 3, "at": "q = (1/15, 0, 1/11)", "equivalent_wavevectors": 6, "frequency_cm-1": 43, "speed_km_per_s": 4.8, "lifetime_ps": 24, "percent_of_heat": 2.7}, {"branch": 1, "at": "q = (1/15, 0, 0)", "equivalent_wavevectors": 6, "frequency_cm-1": 17, "speed_km_per_s": 2.7, "lifetime_ps": 65, "percent_of_heat": 2.7}, {"branch": 2, "at": "q = (0, 0, 1/11)", "equivalent_wavevectors": 2, "frequency_cm-1": 17, "speed_km_per_s": 2.9, "lifetime_ps": 150, "percent_of_heat": 2.5}, {"branch": 1, "at": "q = (0, 0, 1/11)", "equivalent_wavevectors": 2, "frequency_cm-1": 17, "speed_km_per_s": 2.9, "lifetime_ps": 150, "percent_of_heat": 2.5}, {"branch": 3, "at": "q = (0, 1/15, 1/11)", "equivalent_wavevectors": 6, "frequency_cm-1": 44, "speed_km_per_s": 5.0, "lifetime_ps": 21, "percent_of_heat": 2.4}, {"branch": 3, "at": "q = (0, 0, 1/11)", "equivalent_wavevectors": 2, "frequency_cm-1": 32, "speed_km_per_s": 5.3, "lifetime_ps": 44, "percent_of_heat": 2.4}], "heat_capacity_weighted_anharmonic_linewidth_percent_of_frequency": 3.0, "cubic_forces_at_classical_thermal_displacements_percent_of_harmonic": 25, "four_phonon_percent_of_heat_carrying_phonons_scattering": 10, "tunnelling_percent_of_conductivity": 3}, "structure": {"cell": {"a": 4.208, "c": 5.196}, "sites": [["Pt", "2d", "1/3", "2/3", 0.1661], ["Al", "1a", 0, 0, 0], ["Al", "2d", "1/3", "2/3", 0.647]], "relaxed_in": "r²SCAN", "starting_structure": "a calculated one from the Materials Project"}, "ground_state": {"method": "r²SCAN", "program": "dft", "energy_above_hull_meV_per_atom": 0, "magnetic_order": "none"}, "notes_on_the_results": {"notes": ["The conductivity would be 12% higher without four-phonon scattering, and 1% lower in the relaxation-time approximation.", "Our own correction for the longest sound waves, which phono3py's mesh samples poorly, gives 13% of the conductivity.", "A separate calculation of its harmonic spectrum, by frozen waves, found no imaginary mode at its own wavevectors.", "The remaining notes are on the crystal's structure and ground state.", "Learned potentials relaxed some other structures of this formula and put them higher, and DFT didn't calculate them, so one may still be lower."]}, "run_times": {"this_property": ["Drawing of randomly displaced supercells: 1 s on 4 vCPUs (Intel Xeon).", "r²SCAN single point, 116 runs: from 5 s (20 atoms, 48 k-points) to 48 s (30 atoms, 80 k-points) on 16 vCPUs, summing to 23 min.", "r²SCAN single point, 2 runs (20 atoms, 45 k-points): 26 to 27 s each on 4 vCPUs (Intel Xeon).", "phono3py and FourPhonon, phonon Boltzmann transport with three-phonon scattering and randomly sampled four-phonon processes, after a fit of force constants to given forces (5 atoms, 2,475 three-phonon q-points): 2.6 min on 16 vCPUs (Intel Xeon).", "Together these used 7.0 vCPU-hours."]}}